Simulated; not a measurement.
{"formula": "C12H18Co3N4O18", "space_group": "P-1", "property": "refractive index and optical absorption", "method": {"name": "r²SCAN+U+rVV10 by independent particles, moved to HSE06's gap, without excitons, local fields, phonons or spin–orbit coupling", "program": "dft", "known_error": "We have no test on magnets, and in our tests on 54 other crystals with direct gaps over 1.2 eV, it missed the refractive index measured below the gap by 3% on average."}, "notes": ["In a magnet one shift for all transitions is crude, and those within an ion's own shell, which colour many such crystals, are missing. Local fields would lower the index and the absorption most for light polarised perpendicular to its chains.", "The onsets share the error of HSE06's gap. In our tests on 44 magnetic insulators of 3d metals, HSE06 missed the measured gap, mostly an edge of absorption, by 0.7 eV on average, and was usually too wide.", "Coordinates of k are in the reciprocal axes of the conventional cell.", "The remaining notes are on the crystal's structure and ground state.", "In our tests on oxides, the gap in r²SCAN with a U missed measured ones by 0.5 eV on average, and was about as often too wide as too narrow.", "r²SCAN+U+rVV10 can choose the wrong magnetic order, or give one to a crystal that really has none."], "caution": "The crystal's structure or ground state is in some doubt; see the notes after the results.", "structure": {"cell": {"a": 7.289, "b": 8.883, "c": 9.07, "alpha": 113.23, "beta": 109.11, "gamma": 96.97}, "sites": [["N", "2i", 0.0858, 0.1799, 0.2623], ["N", "2i", 0.097, 0.2762, 0.5493], ["H", "2i", 0.2212, 0.6621, 0.2254], ["H", "2i", 0.2127, 0.8136, 0.176], ["H", "2i", 0.3071, 0.8618, 0.9888], ["H", "2i", 0.326, 0.6027, 0.5109], ["H", "2i", 0.3898, 1.0126, 0.1915], ["H", "2i", 0.3067, 0.9446, 0.6341], ["H", "2i", 0.3868, 0.8767, 0.4916], ["H", "2i", 0.486, 0.2739, 0.9601], ["H", "2i", 0.5187, 0.3775, 0.8609], ["Co", "1a", 0, 0, 0], ["Co", "2i", 0.1135, 0.2511, 0.7758], ["C", "2i", 0.0323, 0.15, 0.381], ["C", "2i", 0.1903, 0.3374, 0.3088], ["C", "2i", 0.1955, 0.4336, 0.591], ["C", "2i", 0.2333, 0.3608, 0.1663], ["C", "2i", 0.2404, 0.5669, 0.7752], ["C", "2i", 0.2477, 0.4734, 0.4741], ["O", "2i", 0.0842, 0.9926, 0.6655], ["O", "2i", 0.1554, 0.2305, 0.015], ["O", "2i", 0.1822, 0.7687, 0.2516], ["O", "2i", 0.1696, 0.517, 0.8633], ["O", "2i", 0.2679, 0.9374, 0.081], ["O", "2i", 0.344, 0.7162, 0.8283], ["O", "2i", 0.3373, 0.5032, 0.2043], ["O", "2i", 0.4174, 0.9013, 0.6127], ["O", "2i", 0.4228, 0.2849, 0.8536]], "relaxed_in": "r²SCAN+U+rVV10 (U = 2.3 eV on Co)", "starting_structure": "a measured one from the Crystallography Open Database"}, "values": {"refractive_index_at_long_wavelengths": 1.76, "electronic_permittivity": 3.1, "refractive_index_at_589_nm": 1.82, "refractive_index_at_589_nm_by_polarisation": {"at 30° from a": 1.55, "at 9° from c": 1.94, "at 36° from b": 1.95}, "birefringence_at_long_wavelengths": 0.354, "birefringence_at_589_nm": 0.401, "abbe_number": 14, "onset_of_direct_absorption_at_1_per_μm_eV": 3.09, "onset_above_band_gap_eV": 0.06, "onset_of_direct_absorption_at_10_per_μm_eV": 3.29, "direct_absorption_at_589_nm_per_μm": 0, "efficiency_of_an_ideal_solar_cell_0.5_μm_thick_by_direct_absorption_percent": 3.5}, "ground_state": {"method": "r²SCAN+U+rVV10", "program": "dft", "energy_above_hull_meV_per_atom": 107, "magnetic_order": "ferrimagnetic", "kind_of_order_is_decided_in_this_method": false}, "notes_on_the_results": {"notes": ["Every transition is moved up by 0.80 eV, which makes the least direct gap 3.09 eV, as in HSE06. The band gap in HSE06 is 3.03 eV, and without a phonon or the flip of a spin nothing is absorbed between the two.", "The transition across r²SCAN+U+rVV10's least direct gap, at a point near k = (−0.13, 0.29, 0.43), is weak: its Kane energy 2|p|²/m is 0.21 eV, as a mean over polarisations. No transition at that point up to 3.0 eV higher has a mean Kane energy of 1 eV.", "Some polarisation reaches 1 per μm at 3.09 eV, and at 3.48 eV all of them do, a spread of 0.39 eV. The first polarisation lies at 11° from c and the last at 21° from a, 83° apart.", "Up to 10 eV, the mean ε₂, smoothed by 0.1 eV, has peaks of 1.0 at 4.1 eV, 1.4 at 5.0 eV, 2.6 at 6.5 eV and 2.0 at 7.3 eV.", "Sunlight (AM1.5G) offers 1.7 mA/cm² above the band gap of 3.03 eV, of which a film 500 nm thick on a mirror, with no reflection at its front, absorbs 1.4 by direct transitions. With only the radiative loss of a perfect absorber with that gap, a film's efficiency would be 3.5%.", "The remaining notes are on the crystal's structure and ground state.", "The magnetic order is undecided, since the lowest states are too close to rank with confidence."]}, "run_times": {"this_property": ["HSE06 single point with band energies (55 atoms, 3×3×3 k-mesh, bands at 8 k-points, spin-polarised): 3.5 min on 32 vCPUs (Intel Xeon).", "r²SCAN+U+rVV10 single point with independent-particle optics (55 atoms, 96 k-points, 264 bands, k·p interpolation between the k-points, spin-polarised): 4.2 min on 16 vCPUs (Intel Xeon).", "r²SCAN+U+rVV10 single point with independent-particle optics (55 atoms, 96 k-points, 1 k-point for the optics, 85 empty bands, spin-polarised): 7.7 min on 16 vCPUs (Intel Xeon).", "Together these used 5.1 vCPU-hours."]}}